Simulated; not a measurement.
{"formula": "Ba2Au3AlSn4", "space_group": "P-4m2", "property": "Mössbauer parameters", "of": {"nucleus": "197Au"}, "method": {"name": "r²SCAN", "program": "dft", "known_error": "Those of linear gold(I) were 11 to 38% too small, and those of square-planar gold(III) up to 1.9 mm/s off, most of all where the measured one is near zero."}, "notes": ["Spin–orbit coupling is left out, which can move the gradients at and beside Au and Sn. In our tests it moved some heavy elements' by next to nothing, and Bi's in Bi₂Se₃ by over half.", "The line was fitted to shifts from −1.47 to +2.45 mm/s, so one outside that range may be further off."], "structure": {"cell": {"a": 4.743, "c": 11.652}, "sites": [["Ba", "2g", 0, 0.5, 0.2474], ["Au", "1a", 0, 0, 0], ["Au", "2g", 0, 0.5, 0.6328], ["Al", "1b", 0.5, 0.5, 0], ["Sn", "1c", 0.5, 0.5, 0.5], ["Sn", "1d", 0, 0, 0.5], ["Sn", "2g", 0, 0.5, 0.8688]], "relaxed_in": "r²SCAN", "starting_structure": "a calculated one from the Alexandria database"}, "values": {"sites": {"Au1": {"isomer_shift_mm_per_s": null, "quadrupole_splitting_mm_per_s": -1.28, "Vzz_1e21_V_per_m2": -12.1, "asymmetry": 0, "Vzz_axis": "along c"}, "Au2": {"isomer_shift_mm_per_s": null, "quadrupole_splitting_mm_per_s": -0.81, "Vzz_1e21_V_per_m2": -7.61, "asymmetry": 0.0, "Vzz_axis": "along c (towards a neighbouring Sn)"}}}, "ground_state": {"method": "r²SCAN", "program": "dft", "energy_above_hull_meV_per_atom": 42, "magnetic_order": "none"}, "notes_on_the_results": {"notes": ["The parameters are for atoms at rest. Velocities are for the γ ray of 77.3 keV. The splitting has the sign of eQVzz, for the ground level's tabulated quadrupole moment Q of +547 mb (Stone, IAEA, INDC(NDS)-0833, 2021). A site's number counts its element's sites in the structure's order.", "At Au1 the isomer shift comes out as +2.50 mm/s.", "At Au2 the isomer shift comes out as +3.19 mm/s.", "By Löwdin's projections in the DFT code, Au1's d orbitals hold 9.66 electrons, and dxy + dx²−y² − (dxz + dyz)/2 − dz² is 0.00, with z along the axis of Vzz; Au2's d orbitals hold 9.62 electrons, and dxy + dx²−y² − (dxz + dyz)/2 − dz² is −0.01, with z along the axis of Vzz. These counts move charge from anions to cations, so they compare only between sites with like neighbours, and to about 0.03 electron. A positive imbalance makes Vzz more positive, but uneven p orbitals, which aren't counted, often outweigh it.", "The isomer shift is against a source in Pt, from the density at the nucleus by a straight line that is fitted to the measured shifts of 12 sites. It misses those by nearly a fifth of their range, so the shift isn't given as a value."]}, "run_times": {"this_property": ["r²SCAN single point with electric field gradients (10 atoms, 1,440 k-points): 2.4 min on 4 vCPUs (Intel Xeon).", "r²SCAN single point with electric field gradients on a coarser k-mesh as a check (10 atoms, 726 k-points): 99 s on 4 vCPUs (Intel Xeon).", "r²SCAN single point (10 atoms, 384 k-points): 39 s on 4 vCPUs (AMD EPYC).", "Together these used 19 vCPU-minutes."]}}